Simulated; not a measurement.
{"formula": "Au5Zn2", "space_group": "C2/c", "property": "plasma frequency and Fermi velocity", "method": {"name": "r²SCAN", "program": "The DFT code and BoltzTraP2 26.3.1", "known_error": "In our tests on 28 metals, its plasma frequencies missed the measured ones by 13% in the median and were mostly too high, most of all in the magnets Fe and FeSn, at 1.7 and 2.6 times the measured."}, "notes": ["BoltzTraP2 interpolated the bands from 5177 irreducible k-points. The sums over the Fermi surface are at 300 K, without spin–orbit coupling. The plasma frequency is Drude's, unscreened. All electrons are taken to have one mean free path λ, which isn't calculated. Correlations that make electrons heavier are left out."], "structure": {"cell": {"a": 12.861, "b": 4.922, "c": 7.365, "beta": 94.02}, "sites": [["Au", "4e", 0, 0.2343, 0.25], ["Au", "8f", 0.1229, 0.1751, 0.9486], ["Au", "8f", 0.2184, 0.3462, 0.3192], ["Zn", "8f", 0.0828, 0.3191, 0.5964]], "relaxed_in": "r²SCAN", "starting_structure": "a calculated one from the Alexandria database"}, "values": {"plasma_frequency_eV": 6.7, "rms_fermi_velocity_1e5_m_per_s": 11.2, "resistivity_times_mean_free_path_1e-16_ohm_m2": 12.7, "lowest_plasma_frequency_eV": 5.79, "highest_plasma_frequency_eV": 7.21, "resistivity_times_mean_free_path_along_best_axis_1e-16_ohm_m2": 10.9, "resistivity_times_mean_free_path_along_worst_axis_1e-16_ohm_m2": 16.9}, "ground_state": {"method": "r²SCAN", "program": "dft", "energy_above_hull_meV_per_atom": 17, "magnetic_order": "none"}, "notes_on_the_results": {"notes": ["The plasma frequency is 7.21 eV along b, 7.02 along [101] and 5.79 at 28° from c, with a root mean square of 6.70. On their own k-mesh, these sums have 0.23 states per eV and atom at the Fermi level.", "The resistivity times λ is 10.9 × 10⁻¹⁶ Ω m² along b, 11.7 along [101] and 16.9 at 25° from c, with a harmonic mean of 12.7."]}, "run_times": {"this_property": ["r²SCAN single point with band energies, 17 runs (14 atoms, 225 k-points): from 16 s (bands at 94 k-points) to 62 s (bands at 684 k-points) on 16 vCPUs, summing to 10 min.", "BoltzTraP2, band interpolation and Boltzmann transport, 4 runs (14 atoms, 8 bands): from 12 s (94 irreducible k-points) to 24 s (1,877 irreducible k-points) on 4 vCPUs, summing to 65 s.", "BoltzTraP2, band interpolation and Boltzmann transport (14 atoms, 8 bands, 5,177 irreducible k-points): 66 s on 32 vCPUs (Intel Xeon).", "Together these used 3.4 vCPU-hours."]}}